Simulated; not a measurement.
{"formula": "Ba5AgAu2", "space_group": "I4/mcm", "property": "electric field gradients and quadrupole couplings", "method": {"name": "r²SCAN", "program": "dft", "known_error": "In our tests on 74 crystals, 83 quadrupole couplings of various elements lay typically 10% from the measured ones, and within 25% four times in five, though small ones can be far off."}, "notes": ["The gradients are for atoms at rest. Vzz is the tensor's principal value of largest size. A coupling is the size of eQVzz/h, for the isotope's tabulated quadrupole moment Q (Stone, IAEA, INDC(NDS)-0833, 2021). A site's number counts its element's sites in the structure's order. The gradients are calculated with harder PAW data than usual, which can change the gradients at elements other than Au by about a tenth.", "Spin–orbit coupling is left out, which can move the gradients at and beside Au. In our tests it moved some heavy elements' by next to nothing, and Bi's in Bi₂Se₃ by over half."], "caution": "Some of these results are doubtful; see the notes after them.", "structure": {"cell": {"a": 8.793, "c": 16.431}, "sites": [["Ba", "4c", 0, 0, 0], ["Ba", "16l", 0.1682, 0.6682, 0.1382], ["Ag", "4a", 0, 0, 0.25], ["Au", "8h", 0.3741, 0.8741, 0]], "relaxed_in": "r²SCAN", "starting_structure": "a calculated one from the Alexandria database"}, "values": {"sites": {"Ba1": {"Vzz_1e21_V_per_m2": 4.51, "asymmetry": 0.0, "isotope": "137Ba", "quadrupole_coupling_size_MHz": 25.7, "highest_NQR_line_MHz": 12.9}, "Ba2": {"Vzz_1e21_V_per_m2": -1.66, "asymmetry": 0.18, "isotope": "137Ba", "quadrupole_coupling_size_MHz": 9.49, "highest_NQR_line_MHz": 4.77}, "Ag": {"Vzz_1e21_V_per_m2": -5.89, "asymmetry": 0.0}}}, "ground_state": {"method": "r²SCAN", "program": "dft", "energy_above_hull_meV_per_atom": 24, "magnetic_order": "none"}, "notes_on_the_results": {"notes": ["By Löwdin's projections, Au's d orbitals hold 9.69 electrons, and dxy + dx²−y² − (dxz + dyz)/2 − dz² is −0.01, with z along the axis of Vzz. These counts move charge from anions to cations, so they compare only between sites with like neighbours, and to about 0.03 electron. A positive imbalance makes Vzz more positive, but uneven p orbitals, which aren't counted, often outweigh it.", "At Ba1, Ba2 and Ag, a coarser mesh of k-points may change the gradient by up to a quarter, or by 0.04 × 10²¹ V/m² where it is small."]}, "run_times": {"this_property": ["r²SCAN single point with electric field gradients, 2 runs (16 atoms, 800 eV cutoff): 41 s (147 k-points) and 57 s (288 k-points) on 16 vCPUs (AMD EPYC).", "r²SCAN single point (16 atoms, 147 k-points): 18 s on 16 vCPUs (AMD EPYC).", "Together these used 31 vCPU-minutes."]}}